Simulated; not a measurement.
{"formula": "Ba2Cu(PO4)2", "space_group": "C2/m", "property": "phonon spectrum", "method": {"name": "harmonic phonons by finite displacements in r²SCAN", "program": "The DFT code for the forces and phonopy 4.13 for the interpolation, with our own scripts for the force constants and sums", "known_error": "In our tests of r²SCAN on magnetic insulators, mostly with a U, the highest optical frequency at Γ, without any longitudinal shift, was typically 1% from the measured one and at worst 35% (17 crystals), and the entropy, which lacks the spins' part, up to 22% too low (4)."}, "notes": ["The force constants are from frozen waves at 8 distinct wavevectors, on a superlattice that is at least 10 Å across.", "Its magnetic state has less symmetry than its space group, as has any distortion that comes with it, which can split modes, and where it makes two kinds of one named point, the softer is listed.", "The LO–TO splitting is from Born charges and ε∞ found by perturbation theory with PBEsol+U, on the crystal as relaxed in PBEsol+U, with a U of 7 eV on Cu, so the longitudinal modes and the highest frequency are less sure than the rest.", "The optical frequencies at Γ are without the shift of the longitudinal modes.", "The sums over the modes are given whether or not the crystal survives to each temperature, and leave out anharmonicity, thermal expansion and the spins' part.", "An instability between the calculated wavevectors could be missed, as could a weak one to a uniform strain.", "The Debye temperature is that of a Debye spectrum with the same mean frequency, and can lie far from the usual one, which rests on the sound waves.", "The dispersion's lines are in the reciprocal axes of the conventional cell, and run from Γ up to the wave that doubles the primitive cell. A point with * is interpolated, which is least sure for the lowest branches, and can make a real mode imaginary. At ζ = 0 the longitudinal modes have their shift for that direction. The moments make some equivalent directions unlike. Each line is only one of those, and its indices don't say which.", "Wavevectors q are in the reciprocal axes of the conventional cell.", "The remaining notes are on the crystal's structure and ground state.", "r²SCAN can choose the wrong magnetic order, or give one to a crystal that really has none."], "caution": "The crystal's structure or ground state is in some doubt; see the notes after the results.", "structure": {"cell": {"a": 12.2, "b": 5.142, "c": 6.896, "beta": 105.62}, "sites": [["Ba", "4i", 0.3262, 0, 0.2855], ["Cu", "2a", 0, 0, 0], ["P", "4i", 0.3673, 0, 0.7987], ["O", "4i", 0.2456, 0, 0.6581], ["O", "4i", 0.4539, 0, 0.6769], ["O", "8j", 0.1215, 0.2561, 0.0622]], "relaxed_in": "r²SCAN", "starting_structure": "a calculated one from the Open Quantum Materials Database"}, "values": {"has_imaginary_modes": false, "highest_frequency_cm-1": 1155, "optical_frequencies_at_gamma_cm-1": [70, 87, 106, 110, 120, 125, 131, 143, 156, 167, 178, 210, 211, 218, 246, 273, 309, 324, 409, 423, 447, 464, 531, 550, 561, 567, 609, 612, 930, 930, 940, 942, 1008, 1043, 1093, 1112], "highest_longitudinal_frequency_at_gamma_cm-1": 1148, "frequencies_at_zone_boundary_cm-1": {"q = (0, 0, 1/2)": [42, 49, 51, 72, 102, 107, 114, 120, 126, 135, 138, 156, 171, 195, 217, 222, 226, 233, 270, 315, 332, 420, 422, 428, 464, 545, 546, 564, 572, 617, 618, 930, 931, 941, 943, 1042, 1052, 1107, 1122], "q = (1, 0, 1/2)": [45, 79, 80, 88, 99, 109, 110, 125, 139, 139, 147, 148, 159, 190, 210, 217, 226, 242, 269, 311, 327, 406, 418, 424, 468, 533, 548, 564, 576, 607, 633, 927, 933, 939, 942, 1001, 1062, 1100, 1155], "q = (1, 0, 0)": [50, 65, 70, 70, 99, 104, 110, 115, 129, 135, 144, 149, 156, 189, 212, 222, 224, 229, 277, 318, 333, 417, 419, 427, 469, 545, 552, 567, 567, 605, 623, 927, 933, 940, 943, 1020, 1053, 1115, 1134], "q = (1/2, 1/2, 0)": [52, 69, 76, 84, 99, 111, 111, 139, 140, 153, 154, 169, 186, 192, 213, 216, 245, 256, 296, 303, 325, 405, 416, 472, 474, 527, 561, 573, 578, 589, 607, 920, 927, 964, 1001, 1009, 1036, 1098, 1112], "q = (1/2, 1/2, 1/2)": [68, 87, 88, 95, 106, 120, 122, 134, 135, 148, 149, 172, 181, 191, 217, 218, 245, 257, 295, 305, 324, 395, 404, 472, 473, 526, 563, 568, 577, 598, 612, 922, 926, 963, 1006, 1010, 1033, 1089, 1125]}, "dispersion_cm-1": {"(ζ, 0, 0)": {"ζ = 0": [0, 0, 0, 70, 87, 106, 110, 121, 125, 137, 143, 156, 167, 191, 210, 218, 235, 246, 273, 309, 338, 409, 423, 447, 464, 549, 550, 561, 567, 609, 617, 930, 930, 941, 942, 1028, 1043, 1112, 1128], "ζ = 1/2*": [32, 39, 71, 74, 87, 100, 107, 115, 122, 143, 144, 157, 157, 190, 210, 220, 227, 239, 277, 313, 336, 412, 420, 439, 467, 547, 550, 564, 568, 607, 620, 928, 932, 940, 943, 1022, 1050, 1112, 1131], "ζ = 1": [50, 65, 70, 70, 99, 104, 110, 115, 129, 135, 144, 149, 156, 189, 212, 222, 224, 229, 277, 318, 333, 417, 419, 427, 469, 545, 552, 567, 567, 605, 623, 927, 933, 940, 943, 1020, 1053, 1115, 1134]}, "(0, ζ, 0)": {"ζ = 0": [0, 0, 0, 70, 87, 106, 110, 125, 126, 131, 154, 156, 167, 178, 210, 211, 218, 246, 273, 324, 357, 409, 423, 447, 469, 531, 550, 567, 572, 609, 612, 930, 940, 942, 1008, 1019, 1043, 1093, 1112], "ζ = 1/2*": [49, 65, 84, 88, 96, 105, 109, 138, 144, 151, 155, 169, 187, 191, 213, 217, 245, 257, 295, 306, 323, 405, 416, 471, 475, 527, 561, 573, 579, 589, 608, 920, 928, 963, 1003, 1007, 1040, 1096, 1112], "ζ = 1": [50, 65, 70, 70, 99, 104, 110, 115, 129, 135, 144, 149, 156, 189, 212, 222, 224, 229, 277, 318, 333, 417, 419, 427, 469, 545, 552, 567, 567, 605, 623, 927, 933, 940, 943, 1020, 1053, 1115, 1134]}, "(0, 0, ζ)": {"ζ = 0": [0, 0, 0, 70, 87, 106, 110, 121, 131, 143, 145, 156, 167, 185, 210, 218, 245, 246, 273, 309, 330, 409, 423, 448, 464, 547, 550, 561, 567, 609, 620, 930, 930, 942, 942, 1043, 1046, 1112, 1117], "ζ = 1/4*": [23, 30, 59, 63, 84, 107, 115, 123, 135, 135, 140, 156, 169, 190, 211, 221, 237, 241, 272, 312, 331, 413, 422, 440, 464, 545, 548, 563, 570, 612, 620, 930, 931, 941, 942, 1042, 1049, 1109, 1120], "ζ = 1/2": [42, 49, 51, 72, 102, 107, 114, 120, 126, 135, 138, 156, 171, 195, 217, 222, 226, 233, 270, 315, 332, 420, 422, 428, 464, 545, 546, 564, 572, 617, 618, 930, 931, 941, 943, 1042, 1052, 1107, 1122]}}, "density_of_states": {"bin_width_cm-1": 100, "percent_of_modes": [12, 24, 13, 6, 10, 11, 4, 0, 0, 10, 8, 3]}, "mean_frequency_cm-1": 430, "mean_frequency_by_element_cm-1": {"Ba": 104, "Cu": 215, "P": 633, "O": 488}, "debye_temperature_of_the_mean_frequency_K": 825, "widest_gap_cm-1": 287, "branch_groups": [{"branches": 18, "range_cm-1": [0, 257], "kinetic_energy_percent": {"O": 46, "Ba": 33, "Cu": 11}}, {"branches": 1, "range_cm-1": [266, 296], "kinetic_energy_percent": {"O": 71, "P": 20}}, {"branches": 2, "range_cm-1": [303, 357], "kinetic_energy_percent": {"O": 55, "Cu": 35}}, {"branches": 4, "range_cm-1": [395, 476], "kinetic_energy_percent": {"O": 96}}, {"branches": 4, "range_cm-1": [526, 579], "kinetic_energy_percent": {"O": 75, "P": 24}}, {"branches": 2, "range_cm-1": [589, 633], "kinetic_energy_percent": {"O": 77, "P": 20}}, {"branches": 6, "range_cm-1": [920, 1067], "kinetic_energy_percent": {"O": 72, "P": 28}}, {"branches": 2, "range_cm-1": [1089, 1155], "kinetic_energy_percent": {"O": 58, "P": 42}}], "zero_point_energy_meV_per_atom": 80.0, "vibrational_free_energy_meV_per_atom": {"50 K": 80, "100 K": 78, "200 K": 67, "298 K": 49, "600 K": -39, "1000 K": -209}, "vibrational_entropy_J_per_K_mol_atoms": {"50 K": 2.0, "100 K": 6.4, "200 K": 14.3, "298 K": 20.7, "600 K": 34.6, "1000 K": 46.4}, "isochoric_heat_capacity_J_per_K_mol_atoms": {"50 K": 4.0, "100 K": 8.8, "200 K": 14.2, "298 K": 17.4, "600 K": 22.0, "1000 K": 23.8}, "isochoric_specific_heat_at_298_K_J_per_g_K": 0.43, "mean_on_site_force_constant_N_per_m": {"Ba": 105, "Cu": 227, "P": 991, "O": 319}, "rms_displacement_along_one_axis_at_298_K_Å": {"Ba": 0.091, "Cu": 0.085, "P": 0.084, "O": 0.109}, "rms_displacement_along_one_axis_at_0_K_Å": {"Ba": 0.037, "Cu": 0.041, "P": 0.042, "O": 0.061}, "rms_displacement_by_axis_at_298_K_Å": {"Ba": {"a": 0.088, "b": 0.093, "c": 0.095}, "Cu": {"a": 0.087, "b": 0.072, "c": 0.099}, "P": {"a": 0.08, "b": 0.083, "c": 0.09}, "O": {"a": 0.099, "b": 0.114, "c": 0.116}}}, "ground_state": {"method": "r²SCAN", "program": "dft", "energy_above_hull_meV_per_atom": 0, "magnetic_order": "antiferromagnetic"}, "notes_on_the_results": {"notes": ["The zone's boundary is listed only where a wave doubles the cell. The softest mode there has 51% of its kinetic energy on Ba, 23% on O, 15% on Cu and 11% on P, and moves the atoms mostly along b.", "The forces are those of its calculated antiferromagnetic order at 0 K.", "The remaining notes are on the crystal's structure and ground state.", "The crystal's relaxation began in space group P-1 with 13 atoms in the primitive cell, and ended within 0.03 Å of the higher symmetry of space group C2/m.", "Without a U, the gap in r²SCAN of a compound with moments on an open d shell can be several times too narrow."]}, "run_times": {"this_property": ["r²SCAN single point, 190 runs (spin-polarised): from 11 s (26 atoms, 64 k-points) to 2.2 min (52 atoms, 32 k-points) on 16 vCPUs, summing to 2.7 h.", "PBEsol+U single point, 3 runs (26 atoms, spin-polarised): from 11 s (24 k-points) to 36 s (108 k-points) on 16 vCPUs (Intel Xeon), summing to 61 s.", "PBEsol+U search for the lowest filling of the orbitals (26 atoms, 8 k-points, spin-polarised, light settings): 35 s on 4 vCPUs (Intel Xeon).", "PBEsol+U relaxation (26 atoms, 24 k-points, spin-polarised, 6 steps): 31 s on 16 vCPUs (Intel Xeon).", "PBEsol+U single point with band energies, 2 runs (26 atoms, 108 k-points, spin-polarised): 42 s (bands at 38 k-points) and 53 s (bands at 76 k-points) on 16 vCPUs (Intel Xeon).", "PBEsol+U DFPT permittivity and Born charges with their ground state (26 atoms, 48 k-points, further k-points of its own for the field's response, spin-polarised): 80 s on 16 vCPUs (Intel Xeon).", "phonopy, phonon spectrum and thermal properties from given force constants (13 atoms): 14 s on 4 vCPUs (Intel Xeon).", "phonopy, phonon density of states from given force constants (13 atoms): 7 s on 4 vCPUs (Intel Xeon).", "phonopy, phonon dispersion from given force constants (13 atoms): 2 s on 4 vCPUs (Intel Xeon).", "Together these used 44 vCPU-hours."]}}